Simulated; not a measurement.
{"reaction": "NiF2 + SiH4 → NiHF + SiH3F", "what": "Exchange of F in nickel difluoride with SiH4, giving the hydride and SiH3–F, in the gas", "about": "Each species is calculated as one uncharged molecule in vacuum, in its lowest form found, whatever its form in a real solid, liquid or vapour. Molecules are chosen to fill series, and some have never been made.", "series": ["Exchange of X in NiX2 with SiH4, giving the hydride and SiH3–X, in the gas", "Exchange of F in NiF2 with a co-reactant, in the gas"], "method": {"program": "The DFT code, in Gaussian basis sets, with all electrons and scalar relativity (X2C).", "structures": "Shapes, conformers and spins were searched with the learned potential OrbMol-v2. The lowest few of each spin were then relaxed in PBE0-D3(BJ), which also gave the harmonic vibrations. That used x2c-TZVPPall on C and H, and the energies' basis on other atoms.", "energies": "Single points on those structures, each with a search for lower electronic states, in x2c-TZVPPall (quadruple zeta from K on) with added diffuse functions, and with no counterpoise correction. Open shells are unrestricted, and so is a singlet where that lowers it. Each species has the spin that is lowest in ωB97M-V, which is the main method. ωB97M(2) is a double hybrid. Its second-order term can fail badly for a partly filled d shell, above all in the first row.", "CCSD(T)": "On restricted Hartree–Fock orbitals, in x2c-TZVPPall, plus MP2's change on going to x2c-QZVPPall with added diffuse functions. Hf to Hg instead have cc-pwCVTZ-PP and cc-pwCVQZ-PP, with core potentials. The valence is correlated, with any shells just under it, and the rest is frozen. It isn't extrapolated to a complete basis. Where CCSD(T)'s reference wasn't Hartree–Fock's lowest determinant, both runs of MP2 kept that reference, by maximum overlap. ", "thermal_terms": "An ideal gas at 1 bar, of rigid rotors with PBE0-D3(BJ)'s unscaled harmonic vibrations. The entropy of modes under about 100 cm⁻¹ is damped by Grimme's formula. Only one conformer counts, so entropies and free energies of floppy molecules are rough. All the methods share these terms, and the spin–orbit shift.", "charges_and_bond_orders": "Intrinsic charges and spin populations come from the DFT code's own form of intrinsic atomic orbitals, and bond orders are Wiberg–Mayer indices in similar orbitals.", "spin_orbit_coupling": "Only degenerate radicals' first-order lowering is counted, from their PBE0 orbitals, or for a free atom from the DFT code's built-in PBE atom."}, "check_against_measurements": "This reaction counts as unchecked, as the check had too few cases like it. On 30 measured exchange enthalpies (nearly all the mean, per ligand, of replacing all of a centre's halides, methyls or hydrides with HF or water), ωB97M-V is off by a mean of 5 kJ/mol (11%), and passes the marks that were set beforehand.", "check_of_the_search": "Of 139 random reactions that were searched again, with 2.5 times the effort and other random starts, 0 of 263 species and 2 of 32 saddles came out over 4 kJ/mol lower. The largest fall in a barrier was 41 kJ/mol (13%). The reaction enthalpies moved by a mean of 0.1 kJ/mol (0.04%). That leaves out 1 whose repeat hadn't ended.", "doubts": ["Some of these results are doubtful; see the notes after them."], "products_less_reactants": {"enthalpy_at_298_K_kJ_per_mol": {"ωB97M-V": -25.5, "PBE0-D3(BJ)": -18.0, "r²SCAN-D4": -13.3, "ωB97M(2)": -17.3, "CCSD(T)": -18.2}, "agreement": "The 5 values agree on its sign. They span 12 kJ/mol, or 48% of ωB97M-V's.", "its_parts_kJ_per_mol": {"ωB97M-V electronic energy": -21.8, "spin–orbit shift": 0.1, "PBE0-D3(BJ) zero-point energy": -2.6, "heating to 298 K": -1.2}, "PBE0-D3(BJ)_entropy_at_298_K_J_per_mol_K": 26, "ωB97M-V_Gibbs_energy_at_1_bar_kJ_per_mol": {"298 K": -33, "500 K": -39, "700 K": -44}, "D3(BJ)_dispersion's_part_of_PBE0's_value_kJ_per_mol": -0.1}, "barrier": {"path": "One step, in the reactant's spin, in which one molecule of silane passes a hydrogen to the centre and takes the ligand, through a four-membered ring. No other mechanism was searched, and one may be faster. Oxidative addition followed by reductive elimination, a common path on a centre with d electrons to spare, wasn't searched.", "search": "It's the lowest found in 16 tries with the learned potential OrbMol-v2, refined in PBE0-D3(BJ). It was followed downhill to both sides in PBE0-D3(BJ) too.", "check_against_measurements": "This kind of step is unchecked, as the check had no such case. A check on 9 measured activation energies (of β-hydride elimination from alkyls of B, Al and Ga, and of the decay of SiH4, Si2H6 and GeH4) missed its marks, as only 5 gave a saddle in PBE0. With ωB97M-V added for such saddles, 9 of the same cases give one, and ωB97M-V is off by a mean of 10 kJ/mol (6.3%), and most on Si2H6, whose saddle lies under its products. Its changes between like molecules are 83% off, and too few are clear for a verdict.", "from_the_separate_reactants_to_the_saddle_without_tunnelling": {"enthalpy_at_298_K_kJ_per_mol": {"ωB97M-V": 0.6, "PBE0-D3(BJ)": -1.6, "r²SCAN-D4": -5.3, "ωB97M(2)": 6.2, "CCSD(T)": 6.7}, "agreement": "The 5 values disagree on its sign. They span 12 kJ/mol.", "its_parts_kJ_per_mol": {"ωB97M-V electronic energy": -0.6, "spin–orbit shift": 0.1, "PBE0-D3(BJ) zero-point energy": 5.0, "heating to 298 K": -4.0}, "PBE0-D3(BJ)_entropy_at_298_K_J_per_mol_K": -114, "ωB97M-V_Gibbs_energy_at_1_bar_kJ_per_mol": {"298 K": 35, "500 K": 59, "700 K": 83}, "D3(BJ)_dispersion's_part_of_PBE0's_value_kJ_per_mol": -6.6}, "saddle_in_PBE0-D3(BJ)": {"imaginary_wavenumber_cm⁻¹": 265, "breaking": [{"bond": "Si–H", "length_Å": 1.743, "order": 0.5}, {"bond": "Ni–F", "length_Å": 1.902, "order": 0.24}], "forming": [{"bond": "Ni–H", "length_Å": 1.615, "order": 0.34}, {"bond": "F–Si", "length_Å": 1.831, "order": 0.36}], "moving_hydrogen's_intrinsic_charge_e": -0.28, "centre's_intrinsic_charge_e": 1.26, "atoms_Å": "Ni 0.000 0.000 0.000; F -0.872 0.208 1.480; F 1.433 -0.102 -1.247; Si 0.398 -0.726 -2.622; H -0.765 -0.415 -1.361; H 0.538 -2.180 -2.407; H 1.443 -0.171 -3.522; H -0.840 -0.486 -3.426"}}, "rates": {"method": "Transition-state theory for this one path, with no tunnelling or recrossing, for a free precursor molecule in 100 Pa of the co-reactant. It's capped where the step or its reverse would outrun the collisions of hard spheres 5 Å across. Oxidative addition followed by reductive elimination, a common path on a centre with d electrons to spare, wasn't searched. It's the forward rate alone, in the high-pressure limit, so a small molecule at a reactor's pressure can be far slower, and a surface far faster. The rates aren't checked against measurements, and an error of 10 kJ/mol changes one 8-fold at 300 °C. The methods share their entropies, whose error can be tenfold too, and isn't in the spread.", "200 °C": {"log10_of_the_rate_per_s": {"ωB97M-V": 3.8, "PBE0-D3(BJ)": 4.1, "r²SCAN-D4": 4.5, "ωB97M(2)": 3.2, "CCSD(T)": 3.2}, "spread_across_methods_in_powers_of_ten": 1.3, "in_ωB97M-V": {"set_by": "the saddle", "ΔH_kJ_per_mol": 1, "log10_of_the_prefactor_of_exp(−ΔH/RT)_per_s": 3.9}}, "300 °C": {"log10_of_the_rate_per_s": {"ωB97M-V": 3.9, "PBE0-D3(BJ)": 4.1, "r²SCAN-D4": 4.4, "ωB97M(2)": 3.4, "CCSD(T)": 3.3}, "spread_across_methods_in_powers_of_ten": 1.1, "in_ωB97M-V": {"set_by": "the saddle", "ΔH_kJ_per_mol": 1, "log10_of_the_prefactor_of_exp(−ΔH/RT)_per_s": 4.0}}, "400 °C": {"log10_of_the_rate_per_s": {"ωB97M-V": 3.9, "PBE0-D3(BJ)": 4.1, "r²SCAN-D4": 4.4, "ωB97M(2)": 3.5, "CCSD(T)": 3.5}, "spread_across_methods_in_powers_of_ten": 0.9, "in_ωB97M-V": {"set_by": "the saddle", "ΔH_kJ_per_mol": 1, "log10_of_the_prefactor_of_exp(−ΔH/RT)_per_s": 4.0}}}, "species": [{"species": "NiF2", "name": "nickel difluoride", "formula": "F2Ni", "spin": "triplet", "⟨S²⟩_in_ωB97M-V": 2.006, "spins_tried": ["singlet", "triplet"], "electronic_energies_of_other_low_spins_over_this_one_kJ_per_mol": {"broken-symmetry singlet (a mixture of spins, with ⟨S²⟩ = 1.00 in ωB97M-V)": {"ωB97M-V": 67.6, "PBE0-D3(BJ)": 60.7, "r²SCAN-D4": 60.9, "ωB97M(2)": 61.1}}, "starts_relaxed": {"by the learned potential": 14, "by DFT, until clearly higher": 7}, "in_PBE0-D3(BJ)": {"bonds_to_the_centre": [{"ligand": "F", "count": 2, "distances_Å": {"Ni–F": 1.698}, "bond_order": 0.59, "relaxed_force_constant_N_per_m": 442, "ligand's_intrinsic_charge_e": -0.67}], "angles_degrees": {"F–Ni–F": [180]}, "centre's_charge_e": {"intrinsic": 1.33, "Bader": 1.31}, "centre's_intrinsic_spin_population": 1.72, "dipole_moment_D": 0.0, "highest_filled_level_eV": -9.65, "orbital_gap_eV": 5.54, "zero_point_energy_kJ_per_mol": 10.2, "entropy_at_298_K_J_per_mol_K": 263, "strongest_harmonic_infrared_bands_[cm⁻¹,km/mol]": [[135, 58], [821, 186]], "atoms_Å": "Ni 0.000 0.000 0.000; F -1.423 0.366 0.853; F 1.423 -0.366 -0.853"}}, {"species": "SiH4", "name": "silane", "formula": "H4Si", "smiles": "[SiH4]", "spin": "singlet"}, {"species": "NiHF", "name": "fluorohydridonickel", "formula": "HFNi", "spin": "triplet", "⟨S²⟩_in_ωB97M-V": 2.006, "spins_tried": ["singlet", "triplet"], "electronic_energies_of_other_low_spins_over_this_one_kJ_per_mol": {"broken-symmetry singlet (a mixture of spins, with ⟨S²⟩ = 0.96 in ωB97M-V)": {"ωB97M-V": 56.7, "PBE0-D3(BJ)": 56.8, "r²SCAN-D4": 57.4, "ωB97M(2)": 47.7}}, "starts_relaxed": {"by the learned potential": 18, "by DFT, until clearly higher": 6}, "in_PBE0-D3(BJ)": {"bonds_to_the_centre": [{"ligand": "H", "count": 1, "distances_Å": {"Ni–H": 1.515}, "bond_order": 0.76, "relaxed_force_constant_N_per_m": 218, "ligand's_intrinsic_charge_e": -0.41}, {"ligand": "F", "count": 1, "distances_Å": {"Ni–F": 1.744}, "bond_order": 0.43, "relaxed_force_constant_N_per_m": 374, "ligand's_intrinsic_charge_e": -0.74}], "angles_degrees": {"F–Ni–H": [155]}, "centre's_charge_e": {"intrinsic": 1.15, "Bader": 1.04}, "centre's_intrinsic_spin_population": 1.88, "dipole_moment_D": 2.16, "highest_filled_level_eV": -8.93, "orbital_gap_eV": 4.87, "zero_point_energy_kJ_per_mol": 17.5, "entropy_at_298_K_J_per_mol_K": 256, "strongest_harmonic_infrared_bands_[cm⁻¹,km/mol]": [[313, 99], [665, 109], [1954, 154]], "atoms_Å": "Ni 0.000 0.000 0.000; H 1.509 0.037 0.131; F -1.520 0.136 -0.843"}}, {"species": "SiH3F", "name": "fluorosilane", "formula": "H3FSi", "spin": "singlet", "starts_relaxed": {"by the learned potential": 16, "by DFT, until clearly higher": 3}, "in_PBE0-D3(BJ)": {"bonds_to_the_centre": [{"ligand": "H", "count": 3, "distances_Å": {"Si–H": 1.481}, "bond_order": 0.93, "relaxed_force_constant_N_per_m": 290, "ligand's_intrinsic_charge_e": -0.15}, {"ligand": "F", "count": 1, "distances_Å": {"Si–F": 1.601}, "bond_order": 0.66, "relaxed_force_constant_N_per_m": 518, "ligand's_intrinsic_charge_e": -0.57}], "angles_degrees": {"F–Si–H": [108], "H–Si–H": [111]}, "centre's_charge_e": {"intrinsic": 1.01, "Bader": 2.88}, "dipole_moment_D": 1.3, "highest_filled_level_eV": -9.79, "orbital_gap_eV": 9.32, "zero_point_energy_kJ_per_mol": 71.4, "entropy_at_298_K_J_per_mol_K": 239, "strongest_harmonic_infrared_bands_[cm⁻¹,km/mol]": [[717, 103], [871, 65], [954, 155], [979, 183], [2250, 287]], "atoms_Å": "Si 0.000 0.000 0.000; H 0.004 1.118 -0.970; H -0.949 0.270 1.104; H 1.362 -0.237 0.529; F -0.480 -1.324 -0.762"}}], "notes_on_the_results": {"doubts": ["The DFT code warned of NiF2 in CCSD(T) (reference not lowest), so that method's value is less sure.", "CCSD(T) is unsure for NiHF, whose T1 diagnostic is 0.049.", "The DFT code warned of the saddle in CCSD(T) (reference not lowest), so that method's value is less sure."]}, "run_times": ["search over shapes, conformers and spins, with the learned potential OrbMol-v2, 4 runs (3 to 5 atoms): 9 to 14 s each on 4 vCPUs (AMD EPYC, Intel Xeon).", "PBE0-D3(BJ) relaxations and vibrations, in the DFT code, 4 runs (3 to 5 atoms): 10 to 608 s each on 4 vCPUs (AMD EPYC).", "single points in four functionals, with PBE0's charges and bond orders, in the DFT code, 7 runs (3 to 8 atoms): 12 to 127 s each on 4 vCPUs (AMD EPYC).", "CCSD(T) in a triple-zeta basis, and MP2 in a quadruple-zeta one, in the DFT code, 5 runs (3 to 5 atoms): 4 to 374 s each on 4 vCPUs (AMD EPYC, Intel Xeon).", "search for the saddle point, with the learned potential OrbMol-v2 (8 atoms): 65 s on 4 vCPUs (AMD EPYC).", "PBE0-D3(BJ) saddle search and vibrations, in the DFT code (8 atoms): 458 s on 4 vCPUs (AMD EPYC).", "CCSD(T) in a triple-zeta basis, and MP2 in a quadruple-zeta one, in the DFT code, 2 runs (8 atoms): 407 to 449 s each on 8 vCPUs (AMD EPYC)."]}